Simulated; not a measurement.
{"title": "Solution and diffusion of S in amorphous Ta₂N", "host": "amorphous Ta₂N", "guest": "S", "method": "Plane-wave PAW DFT in VASP 6.6.1, as means over periodic cells of 100 to 120 atoms that learned potentials quenched. The learned potential PET-MAD-S 1.6 mapped the guest's sites and hops. r²SCAN chose among them, and relaxed the lowest site and the highest saddle. PBEsol and RPBE are single points on those structures, scaled to their own volumes of the host, and may themselves prefer others. The searches, relaxations and vibrations used 400 eV, the k-point (¼, ¼, ¼), Gaussian smearing of 0.15 eV and, for most elements, cheaper PAW files. The final single points used 500 eV, a shifted 2×2×2 mesh and smearing of 0.1 eV, extrapolated to none, with the files N_GW_new, S_h, Ta_pv. Atoms were moved without spin. r²SCAN's final run was repeated from starting moments for the glass alone, and for another structure if that or a rough test of its own gained over 0.01 eV. The lower counts, and the other methods have no spin. r²SCAN favours moments, so a few μB in a cell needn't mean that the real glass is magnetic. The potential's own forces on the glass alone were subtracted from it, and we added weak springs against the glass's rearrangements, which it puts too low. Sites and tops were ranked by DFT's single points, less the potential's estimate of their further relaxation, and it also chose the steps of DFT's relaxations. The highest saddle was converged on DFT's forces, has a negative curvature along its mode, and was relaxed to both sides. The energies of the other sites and tops are r²SCAN's single points at structures that the potential relaxed, and so are too high, and can lie over the converged saddle. The chain's neighbours and jumps are all the potential's, and its sample of places is spread evenly over the potential's ranking.", "lab_check": "This sort of case hasn't been checked against measurements. For H in metallic glasses, the same calculation mostly gave barriers that were too high, by 30 to 80%, and too low a D.", "known_errors": "Six cells with H, O or F were repeated in r²SCAN in four ways: on a 3×3×3 mesh, at 600 eV with more exact PAW files, relaxed on the final settings, and in a second program (our DFT code). The activation energy of diffusion moved by at most 0.08 eV or 6%, and the solution energy by at most 0.03 eV or 14% for H, and 0.11 eV or 3% for O and F. The search can err by more. A harder map, from another seed, changed neither energy in three cells with H. In six with O or F it left the solution energy alone, and changed the activation energy by −7 to +3%, or once by −13% through a fall of the glass's own. In three with Cl it moved the solution energy by −0.9 to +0.2 eV (up to 70%), and the activation energy by −8 to +39%. Relaxing four more sites in DFT gave a lower total energy in 2 of 12 cells with O or F, by 8 and 24% of the activation energy, perhaps through falls of the glass's own. No other guest had these tests. They came before a further search, with the guest in each host atom's place, which a cell names if it had it. Between the cells of one glass, the activation energy of diffusion has a standard deviation of about 15%. The solution energy's is 0.06 eV for H in alloys and 0.2 eV in nitrides and carbides (of a typical 0.4 eV), 0.2 to 0.3 eV for N, O and F (about 10%), 0.3 to 0.4 eV for B, C and Cl (35 to 50%), and 0.2, 0.45 and 0.7 eV for He, S and Ar (about 20%). Br's is 0.7 eV, as large as its typical value. A smaller difference between two hosts may be chance.", "the_host": {"cells": "3 periodic cells with no surface, chosen from four or five for a low energy and no strong Bragg peak, though so small a cell can be partly ordered or demixed. Learned potentials quenched them from the melt (NEP89, under 1 GPa, at about 600 K/ps; PET-MAD-S 1.6 at about 3000 K/ps), with springs to keep hot anions from pairing. The learned PET-MAD-S 1.6 annealed each briefly and kept whichever of 460 or more local disturbances, swaps of unlike atoms among them, lowered it, and r²SCAN relaxed it to about zero stress, in our DFT code, which also gave its density and modulus. Such a glass can still settle further, and a deposited film can be more porous, less pure or crystalline.", "atoms_in_a_cell": {"N": 36, "Ta": 72}, "density_g_cm3": 14.87, "rough_bulk_modulus_GPa": 240.0}, "definitions": "The guest is one added, neutral atom in a cell of fixed size. No atom is taken out, so a slow reaction with the film could end lower. Its solution energy is that of the lowest site found, over the glass and one atom's share of triplet S₂ gas, in the same method. The activation energy of permeation is that of the highest saddle on the lowest chain of hops found that repeats without end, in whichever direction is easiest, from the same zero, and can be negative. That of diffusion is the difference of the two. Both are for a dilute guest that has found the lowest site, with no pores, surfaces or other guests, and none of the three includes vibrations. A chain restores the glass once in each period, so any easier way that leaves it changed, as by trading places with its atoms, is missed. Sites at which the potential shows that the glass has had a fall of its own aren't used. Where DFT still finds that the glass's moves at the site or the saddle lower it without the guest, that energy counts from the lower glass. The guest's own damage can hide such a fall, and none is taken out of the total energies of the chain and the other places. Vibrations are the guest's own, harmonic, with the host held, and at the saddle the two highest count. All three can be real there, since the unstable mode also moves the host. A zero-point term is to be added to its energy. D can be off by several orders of magnitude, and by most when cold. It's the chain's mean squared jump times the quantum harmonic rate from the lowest site over the highest saddle, with no tunnelling, no other sites filled and no other saddles. Its mean over the cells is geometric. A partial volume comes from the rise in pressure and the host's rough bulk modulus, and so does the estimated change at a relaxed volume, which isn't included in any value. Neighbours are at most 15% farther than the nearest atom, or 28% once each distance is divided by the sum of the two covalent radii. atoms_near gives the x, y and z from the guest, in Å, of the atoms within 3.4 Å. Charges are Bader's.", "means_over_the_cells": {"solution_energy_eV": {"r²SCAN": -2.85, "PBEsol": -3.07, "RPBE": -2.29}, "activation_energy_of_permeation_eV": {"PBEsol": 0.69, "RPBE": 1.24}, "activation_energy_of_diffusion_eV": {"r²SCAN": 3.9, "PBEsol": 3.76, "RPBE": 3.52}, "zero-point_terms_eV": {"r²SCAN": {"solution_energy": 0.04, "activation_energy_of_permeation": 0.03, "activation_energy_of_diffusion": 0.0}}, "log10_of_D_in_m²_per_s": {"25 °C": {"r²SCAN": -72.8, "PBEsol": -70.4, "RPBE": -66.4, "spread": 6.4}, "100 °C": {"r²SCAN": -59.6, "PBEsol": -57.6, "RPBE": -54.4, "spread": 5.1}, "400 °C": {"r²SCAN": -36.0, "PBEsol": -35.0, "RPBE": -33.2, "spread": 2.8}}, "log10_of_the_ideal_gas's_pressure_in_bar_that_half_fills_the_lowest_site": {"25 °C": {"r²SCAN": -85.6, "PBEsol": -92.8, "RPBE": -66.5, "spread": 26.3}, "100 °C": {"r²SCAN": -66.4, "PBEsol": -72.1, "RPBE": -51.1, "spread": 21.0}, "400 °C": {"r²SCAN": -32.4, "PBEsol": -35.6, "RPBE": -24.0, "spread": 11.6}}}, "methods_agree_on_the_sign_of": {"solution_energy": true, "activation_energy_of_permeation": true}, "methods'_spread_as_a_%_of_the_activation_energy_of_diffusion": 10, "by_cell": {"cell 1": {"search": "On the potential, 220 starts, 100 shakes of the lower sites and 642 rough paths gave sites at 92 places over 1 Å apart, and 47 saddles. No saddles were found to join 13 of the paths that were refined, which count by their highest points. Of its 208 minima, 3 weren't used, as the glass there had made a move that, on the potential, also lowers it without the guest. In its further search for the lowest site, 1014 starts had the guest in a host atom's place, and that atom in a hole beside it.", "solution_energy_eV": {"r²SCAN": -3.37, "PBEsol": -3.49, "RPBE": -2.83}, "activation_energy_of_permeation_eV": {"PBEsol": 1.07, "RPBE": 1.58}, "activation_energy_of_diffusion_eV": {"r²SCAN": 4.75, "PBEsol": 4.56, "RPBE": 4.41}, "r²SCAN": {"lowest_site": {"neighbours_Å": "Ta 2.51, Ta 2.52, Ta 2.52, Ta 2.56, Ta 2.61", "charge_e": -1.25, "cell's_moment_μB": {"with_the_guest": 0.0, "glass_alone": 0.0}, "wavenumbers_per_cm": "264, 323, 332", "partial_volume_Å³": 15.1, "estimated_change_at_a_relaxed_volume_eV": -0.18, "host's_largest_move_Å": "N 3.01", "without_the_guest": "the glass relaxes to another state, at +0.37 eV on the searches' settings", "atoms_near": "Ta 0.69 -0.07 -2.41; Ta 0.50 -2.47 -0.08; Ta -1.91 -1.10 -1.23; Ta 2.53 0.29 0.28; Ta -1.80 1.74 0.75; N 1.85 2.02 1.21; N 0.66 2.00 -2.19; N -0.44 1.78 2.42; N 2.55 -1.83 0.16; N -2.65 0.07 1.70; N -2.88 0.84 -1.08"}, "highest_saddle": {"neighbours_Å": "Ta 2.23, Ta 2.26, Ta 2.30, Ta 2.53, Ta 2.68", "charge_e": -1.41, "cell's_moment_μB": {"with_the_guest": 0.0, "glass_alone": 0.0}, "wavenumbers_per_cm": "236, 299, 572", "partial_volume_Å³": 19.7, "estimated_change_at_a_relaxed_volume_eV": -0.28, "host's_largest_move_Å": "Ta 0.60", "without_the_guest": "the glass relaxes back"}, "total_energies_over_the_lowest_site's_on_the_searches'_settings_eV": {"an_even_sample_of_the_places": [["6 Ta", 1.86], ["7 Ta", 2.08], ["1 N, 8 Ta", 2.75], ["8 Ta", 3.17], ["6 Ta", 3.71], ["5 Ta", 3.31], ["6 Ta", 4.09], ["1 N, 5 Ta", 4.87], ["5 Ta", 4.99], ["1 N, 5 Ta", 6.06]], "one_period_of_the_chain": [{"from": "1 N, 6 Ta", "site_eV": 3.97, "jump_Å": 2.4, "through": "5 Ta", "converged_saddle_eV": 4.64}, {"from": "6 Ta", "site_eV": 2.73, "jump_Å": 0.2, "saddle": "none on the potential"}, {"from": "6 Ta", "site_eV": 2.86, "jump_Å": 0.3, "through": "6 Ta", "top_eV": 3.44}, {"from": "6 Ta", "site_eV": 2.71, "jump_Å": 2.0, "through": "1 N, 6 Ta", "top_eV": 3.84}, {"from": "2 N, 5 Ta", "site_eV": 2.91, "jump_Å": 0.3, "through": "3 N, 6 Ta", "top_eV": 3.99}, {"from": "3 N, 6 Ta", "site_eV": 3.47, "jump_Å": 0.8, "through": "2 N, 5 Ta", "top_eV": 3.68}, {"from": "2 N, 5 Ta", "site_eV": 3.46, "jump_Å": 2.7, "through": "1 N, 3 Ta", "rough_path's_top_eV": 4.47}, {"from": "5 Ta", "site_eV": 1.87, "jump_Å": 0.6, "through": "1 N, 4 Ta", "top_eV": 3.01}, {"from": "1 N, 4 Ta", "site_eV": 2.16, "jump_Å": 3.0, "through": "2 N, 4 Ta", "rough_path's_top_eV": 3.78}, {"from": "5 Ta", "site_eV": 2.81, "jump_Å": 0.6, "through": "7 Ta", "top_eV": 2.81}, {"from": "6 Ta", "site_eV": 2.65, "jump_Å": 3.2, "through": "5 Ta", "rough_path's_top_eV": 3.65}, {"from": "7 Ta", "site_eV": 2.81, "jump_Å": 1.5, "through": "5 Ta", "top_eV": 3.89}, {"from": "5 Ta", "site_eV": 3.83, "jump_Å": 2.7, "through": "5 Ta", "top_eV": 4.23}, {"from": "7 Ta", "site_eV": 2.44, "jump_Å": 0.5, "through": "6 Ta", "top_eV": 2.55}, {"from": "6 Ta", "site_eV": 1.97, "jump_Å": 2.9, "through": "1 N, 6 Ta", "rough_path's_top_eV": 2.86}, {"from": "7 Ta", "site_eV": 2.22, "jump_Å": 0.1, "saddle": "none on the potential"}, {"from": "8 Ta", "site_eV": 1.95, "jump_Å": 0.2, "through": "8 Ta", "top_eV": 2.28}, {"from": "2 N, 8 Ta", "site_eV": 1.81, "jump_Å": 0.3, "through": "2 N, 8 Ta", "top_eV": 2.24}, {"from": "1 N, 7 Ta", "site_eV": 2.22, "jump_Å": 2.5, "through": "2 N, 4 Ta", "top_eV": 4.65}, {"from": "2 N, 5 Ta", "site_eV": 3.86, "jump_Å": 0.4, "through": "1 N, 5 Ta", "top_eV": 4.02}, {"from": "1 N, 6 Ta", "site_eV": 3.76, "jump_Å": 2.3, "through": "4 Ta", "rough_path's_top_eV": 4.56}, {"from": "6 Ta", "site_eV": 3.63, "jump_Å": 1.5, "through": "5 Ta", "top_eV": 3.78}, {"from": "1 N, 6 Ta", "site_eV": 3.79, "jump_Å": 2.6, "through": "6 Ta", "converged_saddle_eV": 4.47}, {"from": "7 Ta", "site_eV": 4.16, "jump_Å": 1.8, "through": "5 Ta", "converged_saddle_eV": 4.64}]}}}, "cell 2": {"search": "On the potential, 220 starts, 100 shakes of the lower sites and 642 rough paths gave sites at 94 places over 1 Å apart, and 52 saddles. No saddles were found to join 12 of the paths that were refined, which count by their highest points. Of its 201 minima, 2 weren't used, as the glass there had made a move that, on the potential, also lowers it without the guest. In its further search for the lowest site, 1032 starts had the guest in a host atom's place, and that atom in a hole beside it.", "solution_energy_eV": {"r²SCAN": -2.49, "PBEsol": -2.77, "RPBE": -1.88}, "activation_energy_of_permeation_eV": {"PBEsol": 0.67, "RPBE": 1.06}, "activation_energy_of_diffusion_eV": {"r²SCAN": 3.47, "PBEsol": 3.44, "RPBE": 2.94}, "r²SCAN": {"lowest_site": {"neighbours_Å": "Ta 2.38, Ta 2.39, Ta 2.41, Ta 2.47, Ta 2.53, Ta 2.62, Ta 2.93", "charge_e": -1.49, "cell's_moment_μB": {"with_the_guest": 0.0, "glass_alone": 0.0}, "wavenumbers_per_cm": "249, 358, 452", "partial_volume_Å³": 10.5, "estimated_change_at_a_relaxed_volume_eV": -0.1, "host's_largest_move_Å": "N 2.84", "without_the_guest": "the glass relaxes to another state, at +0.44 eV on the searches' settings", "atoms_near": "Ta 2.09 -0.68 0.90; Ta -2.32 0.53 0.20; Ta 1.28 -0.57 -1.97; Ta -0.15 1.78 1.70; Ta -1.32 -2.00 -0.82; Ta -0.12 2.32 -1.20; Ta -0.72 -1.08 2.62; N 1.22 2.76 0.53; N 0.31 1.10 -2.91; N -0.95 -2.79 1.25"}, "highest_saddle": {"neighbours_Å": "Ta 2.35, Ta 2.40, Ta 2.41, Ta 2.44, Ta 2.60, Ta 2.68, N 2.68", "charge_e": -1.35, "cell's_moment_μB": {"with_the_guest": 0.0, "glass_alone": 0.0}, "wavenumbers_per_cm": "262, 375, 434", "partial_volume_Å³": 21.8, "estimated_change_at_a_relaxed_volume_eV": -0.33, "host's_largest_move_Å": "N 1.74", "without_the_guest": "the glass relaxes back", "atoms_near": "Ta 0.94 -0.91 -1.95; Ta 0.72 -1.86 1.33; Ta -2.21 0.82 -0.49; Ta -0.31 1.71 1.72; Ta 2.56 0.42 0.05; Ta -1.34 -2.10 -0.99; N 1.55 0.05 2.19; N 0.21 2.86 0.05; N -1.32 1.70 -2.19; N -2.88 -1.08 0.06"}, "total_energies_over_the_lowest_site's_on_the_searches'_settings_eV": {"an_even_sample_of_the_places": [["6 Ta", 1.24], ["2 N, 5 Ta", 2.23], ["7 Ta", 2.42], ["1 N, 7 Ta", 2.68], ["6 Ta", 3.58], ["1 N, 7 Ta", 3.59], ["5 Ta", 4.77], ["1 N, 7 Ta", 3.51], ["5 Ta", 4.37], ["1 N, 4 Ta", 5.41]], "one_period_of_the_chain": [{"from": "1 N, 6 Ta", "site_eV": 2.75, "jump_Å": 0.1, "through": "1 N, 6 Ta", "converged_saddle_eV": 3.64}, {"from": "2 N, 6 Ta", "site_eV": 3.69, "jump_Å": 0.2, "through": "1 N, 6 Ta", "top_eV": 3.68}, {"from": "2 N, 6 Ta", "site_eV": 3.65, "jump_Å": 1.5, "through": "6 Ta", "converged_saddle_eV": 3.54}, {"from": "5 Ta", "site_eV": 3.67, "jump_Å": 2.4, "through": "5 Ta", "rough_path's_top_eV": 3.94}, {"from": "2 N, 5 Ta", "site_eV": 2.23, "jump_Å": 0.1, "through": "2 N, 5 Ta", "top_eV": 3.88}, {"from": "2 N, 5 Ta", "site_eV": 2.82, "jump_Å": 2.7, "through": "1 N, 3 Ta", "top_eV": 3.38}, {"from": "1 N, 6 Ta", "site_eV": 2.37, "jump_Å": 0.8, "through": "1 N, 6 Ta", "top_eV": 2.88}, {"from": "5 Ta", "site_eV": 2.2, "jump_Å": 3.4, "through": "1 N, 7 Ta", "rough_path's_top_eV": 3.34}, {"from": "7 Ta", "site_eV": 0.43, "jump_Å": 2.0, "through": "5 Ta", "top_eV": 2.76}, {"from": "6 Ta", "site_eV": 2.55, "jump_Å": 0.2, "through": "6 Ta", "top_eV": 2.57}, {"from": "6 Ta", "site_eV": 2.6, "jump_Å": 3.0, "through": "1 N, 6 Ta", "top_eV": 3.41}, {"from": "6 Ta", "site_eV": 2.45, "jump_Å": 0.2, "through": "6 Ta", "top_eV": 3.04}, {"from": "6 Ta", "site_eV": 2.95, "jump_Å": 0.4, "through": "7 Ta", "top_eV": 3.51}, {"from": "7 Ta", "site_eV": 2.29, "jump_Å": 1.9, "through": "5 Ta", "top_eV": 2.48}, {"from": "1 N, 7 Ta", "site_eV": 1.1, "jump_Å": 1.4, "through": "5 Ta", "top_eV": 2.64}]}}}, "cell 3": {"search": "On the potential, 220 starts, 100 shakes of the lower sites and 652 rough paths gave sites at 88 places over 1 Å apart, and 50 saddles. No saddles were found to join 12 of the paths that were refined, which count by their highest points. Of its 193 minima, 8 weren't used, as the glass there had made a move that, on the potential, also lowers it without the guest. In its further search for the lowest site, 1034 starts had the guest in a host atom's place, and that atom in a hole beside it.", "solution_energy_eV": {"r²SCAN": -2.7, "PBEsol": -2.94, "RPBE": -2.16}, "activation_energy_of_permeation_eV": {"PBEsol": 0.34, "RPBE": 1.07}, "activation_energy_of_diffusion_eV": {"r²SCAN": 3.49, "PBEsol": 3.28, "RPBE": 3.22}, "r²SCAN": {"lowest_site": {"neighbours_Å": "Ta 2.57, Ta 2.57, Ta 2.58, Ta 2.62, Ta 2.66, Ta 2.66", "charge_e": -1.3, "cell's_moment_μB": {"with_the_guest": 0.0, "glass_alone": 0.0}, "wavenumbers_per_cm": "226, 274, 319", "partial_volume_Å³": 11.1, "estimated_change_at_a_relaxed_volume_eV": -0.11, "host's_largest_move_Å": "Ta 2.89", "without_the_guest": "the glass relaxes to another state, at +0.36 eV on the searches' settings", "atoms_near": "Ta -0.32 0.49 2.50; Ta 1.33 -1.82 1.24; Ta -2.44 0.84 0.09; Ta -1.82 -1.72 0.75; Ta -0.08 2.62 0.45; Ta 0.60 -1.92 -1.74; N -1.79 1.79 1.74; N 1.98 -0.52 -2.44; N -1.43 -2.64 -1.18; N 0.76 2.79 -1.58; N 3.24 0.82 -0.18; Ta -2.04 -0.91 -2.51"}, "highest_saddle": {"neighbours_Å": "Ta 2.25, Ta 2.34, Ta 2.38, Ta 2.44, Ta 2.53, Ta 2.78", "charge_e": -1.35, "cell's_moment_μB": {"with_the_guest": 0.0, "glass_alone": 0.0}, "wavenumbers_per_cm": "185, 444, 515", "partial_volume_Å³": 14.7, "estimated_change_at_a_relaxed_volume_eV": -0.18, "host's_largest_move_Å": "Ta 0.88", "without_the_guest": "the glass relaxes back"}, "total_energies_over_the_lowest_site's_on_the_searches'_settings_eV": {"an_even_sample_of_the_places": [["7 Ta", 1.48], ["6 Ta", 1.92], ["7 Ta", 2.02], ["5 Ta", 2.14], ["6 Ta", 2.8], ["5 Ta", 3.42], ["1 N, 5 Ta", 3.27], ["7 Ta", 4.55], ["1 N, 5 Ta", 4.34], ["5 Ta", 6.06]], "one_period_of_the_chain": [{"from": "6 Ta", "site_eV": 2.07, "jump_Å": 3.7, "through": "6 Ta", "converged_saddle_eV": 3.41}, {"from": "5 Ta", "site_eV": 3.4, "jump_Å": 2.3, "through": "1 N, 5 Ta", "converged_saddle_eV": 3.35}, {"from": "7 Ta", "site_eV": 0.82, "jump_Å": 1.3, "saddle": "none on the potential"}, {"from": "7 Ta", "site_eV": 2.02, "jump_Å": 1.8, "through": "6 Ta", "top_eV": 2.84}, {"from": "7 Ta", "site_eV": 2.73, "jump_Å": 0.4, "through": "7 Ta", "top_eV": 3.05}, {"from": "7 Ta", "site_eV": 3.06, "jump_Å": 0.7, "through": "7 Ta", "top_eV": 3.18}, {"from": "7 Ta", "site_eV": 3.24, "jump_Å": 1.6, "through": "6 Ta", "rough_path's_top_eV": 3.83}, {"from": "1 N, 6 Ta", "site_eV": 2.35, "jump_Å": 0.1, "through": "1 N, 6 Ta", "top_eV": 3.02}, {"from": "1 N, 6 Ta", "site_eV": 3.03, "jump_Å": 2.3, "through": "6 Ta", "top_eV": 3.68}, {"from": "6 Ta", "site_eV": 1.58, "jump_Å": 2.2, "through": "1 N, 6 Ta", "top_eV": 2.4}, {"from": "1 N, 7 Ta", "site_eV": 1.94, "jump_Å": 0.1, "through": "1 N, 7 Ta", "top_eV": 2.63}, {"from": "1 N, 7 Ta", "site_eV": 1.67, "jump_Å": 2.8, "through": "1 N, 3 Ta", "rough_path's_top_eV": 3.49}, {"from": "1 N, 7 Ta", "site_eV": 2.28, "jump_Å": 3.5, "through": "6 Ta", "converged_saddle_eV": 3.36}, {"from": "1 N, 4 Ta", "site_eV": 0.84, "jump_Å": 0.3, "through": "1 N, 5 Ta", "top_eV": 2.17}, {"from": "5 Ta", "site_eV": 0.61, "jump_Å": 2.1, "through": "6 Ta", "converged_saddle_eV": 3.14}, {"from": "7 Ta", "site_eV": 1.8, "jump_Å": 1.1, "through": "1 N, 5 Ta", "top_eV": 2.49}, {"from": "1 N, 5 Ta", "site_eV": 2.39, "jump_Å": 1.3, "through": "1 N, 5 Ta", "top_eV": 2.4}, {"from": "5 Ta", "site_eV": 1.92, "jump_Å": 1.8, "through": "5 Ta", "top_eV": 2.45}, {"from": "8 Ta", "site_eV": 1.7, "jump_Å": 0.2, "through": "8 Ta", "top_eV": 2.02}, {"from": "8 Ta", "site_eV": 0.81, "jump_Å": 1.7, "through": "5 Ta", "top_eV": 2.07}, {"from": "6 Ta", "site_eV": 1.92, "jump_Å": 2.0, "through": "6 Ta", "rough_path's_top_eV": 2.89}]}}}}, "doubts": ["Some of these results are doubtful; see the notes after them."], "notes_on_the_results": {"doubts": ["In cell 1, at the lowest site one of the host's N atoms has moved 3.0 Å, to another place. The search can miss lower sites of that sort, and the way to this one wasn't calculated.", "In cell 2, at the lowest site one of the host's N atoms has moved 2.8 Å, to another place. The search can miss lower sites of that sort, and the way to this one wasn't calculated.", "In cell 2, the motion across the highest saddle is chiefly that of the host's atoms, so the guest's own vibrations give a poor prefactor.", "In cell 3, at the lowest site one of the host's Ta atoms has moved 2.9 Å, to another place. The search can miss lower sites of that sort, and the way to this one wasn't calculated."]}, "run_times": ["r²SCAN relaxation of the glass alone, in VASP, 3 runs (108 atoms): 477 to 573 s each on 16 vCPUs (AMD EPYC).", "a map of the guest's sites and hops on the learned potential PET-MAD-S 1.6, 3 runs (109 atoms): 4,504 to 5,052 s each on 32 vCPUs (Intel Xeon).", "r²SCAN single points, relaxations and vibrations at the guest's sites, in VASP, 5 runs (109 atoms): 810 to 2,462 s each on 32 vCPUs (AMD EPYC, Intel Xeon).", "final r²SCAN single point without spin, in VASP, 10 runs (108 to 109 atoms): 693 to 1,254 s each on 32 vCPUs (AMD EPYC, Intel Xeon).", "final r²SCAN single point with spin, in VASP, 3 runs (108 atoms): 1,871 to 2,558 s each on 32 vCPUs (AMD EPYC).", "r²SCAN single points with and without spin, in VASP, 7 runs (109 atoms): 477 to 774 s each on 16 vCPUs (AMD EPYC, Intel Xeon).", "final PBEsol single point without spin, in VASP, 10 runs (108 to 109 atoms): 345 to 505 s each on 32 vCPUs (AMD EPYC, Intel Xeon).", "final RPBE single point without spin, in VASP, 10 runs (108 to 109 atoms): 407 to 755 s each on 32 vCPUs (AMD EPYC, Intel Xeon).", "r²SCAN relaxation of the glass with its guest taken out, in VASP, 16 runs (108 atoms): 421 to 2,681 s each on 16 vCPUs (AMD EPYC, Intel Xeon).", "r²SCAN single points, saddles and vibrations along the guest's chains of hops, in VASP, 3 runs (109 atoms): 11,055 to 27,271 s each on 32 vCPUs (AMD EPYC, Intel Xeon).", "the guest in the host's atoms' places, on the learned potential PET-MAD-S 1.6, 3 runs (109 atoms): 842 to 2,171 s each on 32 vCPUs (AMD EPYC, Intel Xeon).", "r²SCAN single points of the guest's gas or crystal, in VASP (2 atoms): 491 s on 16 vCPUs (AMD EPYC).", "PBEsol single points of the guest's gas or crystal, in VASP (2 atoms): 411 s on 16 vCPUs (AMD EPYC).", "RPBE single points of the guest's gas or crystal, in VASP (2 atoms): 429 s on 16 vCPUs (AMD EPYC)."]}